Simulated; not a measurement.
{"formula": "CeB2O4Cl", "space_group": "P-1", "property": "refractive index and optical absorption", "method": {"name": "r²SCAN+U by independent particles, moved to HSE06's gap, without excitons, local fields, phonons or spin–orbit coupling", "program": "dft", "known_error": "We have no test on magnets, and in our tests on 54 other crystals with direct gaps over 1.2 eV, it missed the refractive index measured below the gap by 3% on average."}, "notes": ["Spin–orbit coupling, which is left out, splits a partly filled f shell, and may change the gap and this spectrum markedly.", "The onsets share the error of HSE06's gap. We have no test on such magnets, and in our tests on 44 magnetic insulators of 3d metals HSE06 missed the measured gap by 0.7 eV on average.", "The remaining notes are on the crystal's structure and ground state.", "In our tests on UO₂, CeO₂ and CeF₃, the gap in r²SCAN+U was about 1 to 3 eV too narrow (against the measured gaps in Chen and Kaltsoyannis, J. Phys. Chem. C 126, 11426, 2022; Lukens et al., Chemical Science, 2023; and Itoh et al., Journal of Luminescence, 2009).", "r²SCAN+U can choose the wrong magnetic order, or give one to a crystal that really has none."], "caution": "Some of these results are doubtful; see the notes after them.", "values": {"refractive_index_at_long_wavelengths": 1.72, "electronic_permittivity": 2.95, "refractive_index_at_589_nm": 1.73, "refractive_index_at_589_nm_by_polarisation": {"at 11° from c": 1.71, "at 45° from b": 1.74, "at 27° from a": 1.75}, "birefringence_at_long_wavelengths": 0.039, "birefringence_at_589_nm": 0.039, "abbe_number": 68, "onset_of_direct_absorption_at_1_per_μm_eV": 6.58, "onset_above_band_gap_eV": 1.99, "onset_of_direct_absorption_at_10_per_μm_eV": 7.53, "direct_absorption_at_589_nm_per_μm": 0, "efficiency_of_an_ideal_solar_cell_0.5_μm_thick_by_direct_absorption_percent": 0.0}, "structure": {"cell": {"a": 4.221, "b": 6.601, "c": 8.135, "alpha": 82.23, "beta": 89.12, "gamma": 72.21}, "sites": [["Ce", "2i", 0.2067, 0.0366, 0.2205], ["B", "2i", 0.1691, 0.348, 0.8529], ["B", "2i", 0.4336, 0.4396, 0.1932], ["O", "2i", 0.0956, 0.466, 0.1766], ["O", "2i", 0.1621, 0.1528, 0.9211], ["O", "2i", 0.3689, 0.7615, 0.792], ["O", "2i", 0.4815, 0.3722, 0.8185], ["Cl", "2i", 0.1471, 0.2013, 0.5436]], "relaxed_in": "r²SCAN+U (U = 1 eV on Ce)", "starting_structure": "a measured one from the Crystallography Open Database"}, "ground_state": {"method": "r²SCAN+U", "program": "dft", "energy_above_hull_meV_per_atom": 0, "magnetic_order": "ferromagnetic", "kind_of_order_is_decided_in_this_method": false}, "notes_on_the_results": {"notes": ["Every transition is moved up by 2.63 eV, which makes the least direct gap 4.61 eV, as in HSE06. That is also its band gap, to within 0.02 eV.", "The transition across r²SCAN+U's least direct gap, at Γ, is forbidden or nearly so: its Kane energy 2|p|²/m is under 0.01 eV. No transition at that point up to 3.0 eV higher has a mean Kane energy of 1 eV.", "Direct absorption that is under 1 per μm, but can still matter in a thick piece, begins at the least direct gap of 4.61 eV.", "Some polarisation reaches 1 per μm at 6.55 eV, and at 6.73 eV all of them do, a spread of 0.18 eV. The first polarisation lies at 5° from c and the last at 54° from a, 83° apart.", "Up to 12 eV, the mean ε₂, smoothed, has peaks of 0.98 at 8.0 eV and 5.2 at 10.8 eV.", "The shift exceeds the gap that it corrects, so the strength of the absorption near the edge is uncertain. Where that absorption is strong, the index is uncertain too, even at long wavelengths. In a magnet one shift for all transitions is crude, and those within an ion's own shell, which colour many such crystals, are missing. r²SCAN+U misplaces the f levels of Ce, so the transitions from or to them are unreliable.", "The remaining notes are on the crystal's structure and ground state.", "The magnetic order is undecided, since the lowest states are too close to rank with confidence.", "The gap depends on the order: in r²SCAN+U and on the same k-points, another state, with opposed spins and no net moment, has a gap that is 0.06 eV wider."]}, "run_times": {"this_property": ["HSE06 single point with band energies (16 atoms, 40 k-points, bands at 6 k-points, spin-polarised): 8.3 min on 16 vCPUs (AMD EPYC).", "r²SCAN+U single point with independent-particle optics, 2 runs (16 atoms, 180 k-points, spin-polarised): 2.9 min (1 k-point for the optics, 47 empty bands) and 9.8 min (71 empty bands) on 16 vCPUs (AMD EPYC).", "Together these used 5.6 vCPU-hours."]}}